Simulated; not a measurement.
{"formula": "MoFe14Ga", "space_group": "Cmmm", "property": "orbital make-up of the electronic states", "method": {"name": "r²SCAN, with Löwdin's projections of the states", "program": "our DFT code", "known_error": "In our tests on 61 crystals, our DFT code and VASP agreed within 0.05 eV on a centre and 1 point on a share nine times in ten, but another choice of orbitals often changes a share by 10 to 60% of itself, and typically moves a centre by 0.1 eV, or by 0.3 for an early metal's d and 0.7 for a metal's p."}, "notes": ["Our DFT code projects the states on free atoms' orbitals, made orthogonal by Löwdin's method, and our own script averages over energy, so counts and shares are approximate.", "A shell's centre is the mean energy of the middle 80% of its filled states, over all its element's atoms, and its marks are the means around their 10% and 90% points. Its count includes its share of the bonds, so a formally empty shell has one too.", "Energies are from the Fermi level, and states are counted down to −12 eV, or −17 for Mo 4d, Ga 4s and Ga 4p. A shell may have gaps between its marks, so its centre is a mean and needn't be a level. Weight in a distant band can pull a mark far out, and the centre too.", "Densities of states are of both spins, and are converged to about 5%, except beside narrow peaks and in dips. Those at the Fermi level are averaged over about 0.1 eV, so beside a steep edge they take in its tail.", "The rest of the states lies in shells that aren't named, such as most elements' outer s, or in no orbital, as between the atoms. Most metals' empty p shells aren't projected on, so their neighbours' counts and shares take in part of that weight.", "The remaining notes are on the crystal's structure and ground state.", "r²SCAN puts the magnetic metals Cr, Fe and Co too low in energy beside many of their compounds, so one that has been made can seem unstable, most of all where that element is among its competing phases.", "r²SCAN can give a metal moments that are too large, or that the real one lacks, and can choose the wrong order."], "structure": {"cell": {"a": 5.828, "b": 8.135, "c": 8.141}, "sites": [["Mo", "2a", 0, 0, 0], ["Fe", "2c", 0.5, 0, 0.5], ["Fe", "2d", 0, 0, 0.5], ["Fe", "4e", 0.25, 0.25, 0], ["Fe", "4f", 0.25, 0.25, 0.5], ["Fe", "8n", 0, 0.252, 0.2507], ["Fe", "8o", 0.2479, 0, 0.2572], ["Ga", "2b", 0.5, 0, 0]], "relaxed_in": "r²SCAN", "starting_structure": "a calculated one from the Alexandria database"}, "values": {"filled_shells": {"Mo 4d": {"electrons_per_atom": 5.4, "centre_eV": -3.19, "lower_mark_eV": -5.2, "upper_mark_eV": -0.7}, "Fe 3d": {"electrons_per_atom": 6.8, "centre_eV": -2.45, "lower_mark_eV": -4.5, "upper_mark_eV": -0.8}, "Ga 4s": {"electrons_per_atom": 1.2, "centre_eV": -7.89, "lower_mark_eV": -9.4, "upper_mark_eV": -3.3}, "Ga 4p": {"electrons_per_atom": 2.9, "centre_eV": -3.86, "lower_mark_eV": -6.3, "upper_mark_eV": -1.0}}, "states_at_the_fermi_level_per_eV_per_atom": 0.52, "mean_states_per_eV_per_atom_in_ranges_from_the_fermi_level": {"−1.5 to 0 eV": 1.23, "−0.3 to 0 eV": 0.61, "0 to 0.3 eV": 0.55, "0 to 1.5 eV": 0.59}, "shares_at_the_fermi_level_percent": {"Fe 3d": 74, "Mo 4d": 10, "Ga 4p": 2, "the rest": 13}, "states_at_the_fermi_level_per_eV_per_atom_of_its_element": {"Mo 4d": 0.83, "Fe 3d": 0.44, "Ga 4s": 0.021, "Ga 4p": 0.2}}, "ground_state": {"method": "r²SCAN", "program": "our DFT code", "energy_above_hull_meV_per_atom": 51, "magnetic_order": "ferrimagnetic"}, "notes_on_the_results": {"notes": ["Within 1.5 eV of the Fermi level the density of states, per eV and atom and averaged over about 0.1 eV, is highest (1.67) at −1.45 eV. Within 1.5 eV of the Fermi level it is lowest (0.47) at +0.40 eV."]}, "run_times": {"this_property": ["Our DFT code, r²SCAN single point with density of states (16 atoms, 320 k-points, 1,568-point k-mesh for the density of states, spin-polarised): 2.8 min on 16 vCPUs (AMD EPYC)."]}}